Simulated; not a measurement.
{"formula": "Ni2SiO4", "space_group": "Pnma", "property": "phonon spectrum", "method": {"name": "harmonic phonons by finite displacements in r²SCAN+U", "program": "The DFT code for the forces and phonopy 4.13 for the interpolation, with our own scripts for the force constants and sums", "known_error": "In our tests of r²SCAN on magnetic insulators, mostly with a U, the highest optical frequency at Γ, without any longitudinal shift, was typically 1% from the measured one and at worst 35% (17 crystals), and the entropy, which lacks the spins' part, up to 22% too low (4)."}, "notes": ["The force constants are from frozen waves at 12 distinct wavevectors, on a superlattice that is at least 11 Å across.", "Its magnetic state has less symmetry than its space group, as has any distortion that comes with it, which can split modes, and where it makes two kinds of one named point, the softer is listed.", "The LO–TO splitting is from Born charges and ε∞ found by perturbation theory with PBEsol+U, on the crystal as relaxed in PBEsol+U, with a U of 6.2 eV on Ni, so the longitudinal modes and the highest frequency are less sure than the rest.", "The optical frequencies at Γ are without the shift of the longitudinal modes.", "The sums over the modes are given whether or not the crystal survives to each temperature, and leave out anharmonicity, thermal expansion and the spins' part.", "An instability between the calculated wavevectors could be missed, as could a weak one to a uniform strain.", "The Debye temperature is that of a Debye spectrum with the same mean frequency, and can lie far from the usual one, which rests on the sound waves.", "The dispersion's lines are in the reciprocal axes of the conventional cell, and run from Γ up to the wave that doubles the primitive cell. A point with * is interpolated, which is least sure for the lowest branches, and can make a real mode imaginary. At ζ = 0 the longitudinal modes have their shift for that direction.", "Wavevectors q are in the reciprocal axes of the conventional cell.", "The remaining notes are on the crystal's structure and ground state.", "In our tests on oxides of divalent Mn or Ni, the gap in r²SCAN with a U was mostly too narrow, by up to 1.8 eV.", "r²SCAN+U can choose the wrong magnetic order, or give one to a crystal that really has none."], "values": {"has_imaginary_modes": false, "highest_frequency_cm-1": 1038, "optical_frequencies_at_gamma_cm-1": [98, 121, 137, 145, 159, 160, 173, 181, 184, 186, 195, 198, 199, 203, 210, 219, 219, 223, 229, 255, 255, 271, 276, 280, 293, 299, 300, 304, 310, 310, 313, 314, 333, 340, 346, 348, 360, 362, 366, 368, 368, 376, 381, 393, 404, 419, 420, 425, 442, 463, 465, 470, 472, 473, 483, 505, 512, 518, 552, 558, 560, 563, 574, 586, 603, 820, 822, 824, 827, 843, 849, 856, 866, 874, 882, 892, 922, 953, 953, 959, 963], "highest_longitudinal_frequency_at_gamma_cm-1": 1037, "frequencies_at_zone_boundary_cm-1": {"q = (1/2, 0, 0)": [61, 61, 67, 67, 109, 109, 149, 149, 179, 179, 186, 186, 187, 187, 188, 188, 204, 204, 219, 219, 227, 227, 267, 267, 272, 272, 286, 286, 295, 295, 305, 305, 314, 314, 342, 342, 345, 345, 352, 352, 364, 364, 371, 371, 387, 387, 391, 391, 421, 421, 433, 433, 466, 466, 471, 471, 485, 485, 515, 515, 550, 550, 561, 561, 564, 564, 597, 597, 822, 822, 825, 825, 846, 846, 869, 869, 888, 888, 924, 924, 953, 953, 962, 962], "q = (0, 1/2, 0)": [108, 109, 116, 116, 138, 138, 156, 156, 160, 160, 176, 176, 180, 180, 203, 203, 206, 207, 210, 211, 229, 229, 246, 247, 273, 274, 284, 286, 295, 296, 312, 312, 318, 318, 323, 324, 344, 344, 353, 353, 364, 364, 369, 369, 386, 387, 388, 388, 429, 429, 442, 442, 452, 452, 475, 475, 496, 496, 512, 512, 554, 555, 555, 556, 576, 576, 581, 582, 822, 822, 825, 825, 840, 841, 845, 845, 922, 923, 928, 929, 954, 955, 957, 957], "q = (1/2, 1/2, 0)": [116, 116, 116, 116, 132, 132, 132, 132, 180, 180, 180, 180, 197, 197, 197, 197, 207, 207, 208, 208, 231, 231, 231, 231, 280, 280, 282, 282, 299, 299, 299, 299, 326, 326, 326, 326, 351, 351, 351, 351, 366, 366, 366, 366, 387, 387, 388, 388, 432, 432, 432, 432, 468, 468, 468, 468, 501, 501, 501, 501, 554, 554, 555, 555, 579, 579, 580, 580, 823, 823, 824, 824, 843, 843, 843, 843, 925, 925, 926, 926, 955, 955, 956, 956], "q = (0, 0, 1/2)": [130, 130, 134, 134, 136, 136, 154, 154, 158, 158, 167, 167, 175, 175, 200, 200, 211, 212, 217, 218, 236, 236, 241, 241, 265, 265, 271, 272, 288, 289, 292, 292, 304, 304, 331, 331, 338, 338, 356, 356, 362, 363, 366, 367, 372, 373, 385, 386, 446, 446, 453, 453, 463, 463, 471, 471, 509, 509, 512, 512, 516, 517, 538, 538, 575, 575, 601, 602, 828, 828, 834, 835, 853, 854, 867, 868, 873, 873, 882, 882, 969, 969, 1019, 1019], "q = (1/2, 0, 1/2)": [130, 130, 133, 133, 145, 145, 146, 146, 157, 157, 171, 171, 173, 173, 205, 205, 214, 214, 214, 214, 231, 231, 244, 244, 263, 263, 270, 270, 290, 290, 293, 293, 304, 304, 332, 332, 336, 336, 356, 356, 360, 360, 366, 366, 372, 372, 388, 388, 449, 449, 456, 456, 459, 459, 470, 470, 509, 509, 509, 509, 518, 518, 538, 538, 579, 579, 598, 598, 831, 831, 833, 833, 859, 859, 861, 861, 873, 873, 882, 882, 969, 969, 1019, 1019], "q = (1/2, 1/2, 1/2)": [140, 140, 140, 140, 166, 166, 166, 166, 180, 180, 180, 180, 197, 197, 198, 198, 211, 211, 212, 212, 227, 227, 227, 227, 251, 251, 252, 252, 287, 287, 288, 288, 320, 320, 320, 320, 354, 354, 354, 354, 361, 361, 361, 361, 376, 376, 376, 376, 467, 467, 467, 467, 479, 479, 479, 479, 499, 499, 499, 499, 517, 517, 517, 517, 584, 584, 584, 584, 832, 832, 832, 832, 851, 851, 851, 851, 897, 897, 898, 898, 986, 986, 987, 987], "q = (0, 1/2, 1/2)": [146, 147, 150, 150, 164, 164, 166, 167, 170, 171, 171, 171, 189, 189, 203, 204, 204, 205, 214, 215, 229, 230, 230, 231, 252, 253, 254, 255, 286, 286, 289, 289, 315, 316, 323, 324, 353, 354, 356, 356, 360, 361, 361, 362, 374, 374, 377, 377, 460, 461, 473, 473, 474, 474, 487, 488, 496, 497, 499, 499, 514, 514, 519, 520, 579, 580, 588, 588, 828, 828, 833, 834, 845, 846, 858, 858, 897, 898, 898, 899, 983, 984, 988, 989]}, "dispersion_cm-1": {"(ζ, 0, 0)": {"ζ = 0": [0, 0, 0, 98, 121, 137, 145, 159, 160, 173, 181, 184, 186, 195, 198, 199, 203, 210, 219, 219, 223, 230, 255, 255, 271, 276, 282, 293, 299, 300, 303, 310, 310, 313, 333, 340, 346, 348, 351, 361, 362, 368, 368, 372, 376, 381, 398, 404, 419, 420, 425, 442, 463, 465, 470, 472, 473, 499, 512, 518, 543, 552, 558, 560, 563, 574, 586, 603, 820, 822, 826, 827, 843, 849, 866, 874, 882, 893, 920, 922, 953, 953, 962, 963], "ζ = 1/4*": [31, 34, 56, 86, 99, 142, 153, 156, 164, 167, 182, 185, 186, 192, 194, 199, 204, 205, 218, 222, 224, 229, 259, 263, 271, 275, 284, 291, 296, 300, 301, 310, 312, 312, 336, 341, 345, 348, 351, 357, 362, 366, 369, 372, 379, 385, 396, 397, 420, 423, 425, 439, 465, 466, 472, 472, 475, 495, 513, 517, 545, 552, 559, 560, 562, 569, 590, 601, 821, 823, 825, 826, 844, 848, 867, 872, 885, 891, 922, 923, 953, 953, 962, 963], "ζ = 1/2": [61, 61, 67, 67, 109, 109, 149, 149, 179, 179, 186, 186, 187, 187, 188, 188, 204, 204, 219, 219, 227, 227, 267, 267, 272, 272, 286, 286, 295, 295, 305, 305, 314, 314, 342, 342, 345, 345, 352, 352, 364, 364, 371, 371, 387, 387, 391, 391, 421, 421, 433, 433, 466, 466, 471, 471, 485, 485, 515, 515, 550, 550, 561, 561, 564, 564, 597, 597, 822, 822, 825, 825, 846, 846, 869, 869, 888, 888, 924, 924, 953, 953, 962, 962]}, "(0, ζ, 0)": {"ζ = 0": [0, 0, 0, 98, 121, 137, 145, 160, 160, 173, 181, 184, 186, 195, 198, 199, 203, 210, 219, 222, 223, 229, 255, 255, 271, 276, 280, 293, 299, 300, 303, 310, 313, 314, 318, 333, 346, 348, 359, 361, 362, 366, 368, 368, 376, 381, 393, 409, 419, 420, 425, 442, 463, 465, 470, 473, 483, 505, 512, 518, 534, 552, 558, 560, 563, 574, 586, 603, 820, 822, 824, 827, 843, 849, 856, 874, 882, 892, 922, 946, 953, 953, 959, 963], "ζ = 1/4*": [55, 58, 98, 118, 131, 136, 150, 151, 153, 165, 186, 189, 190, 192, 197, 199, 199, 207, 216, 219, 221, 233, 242, 253, 271, 276, 282, 286, 301, 305, 308, 312, 315, 316, 318, 326, 345, 348, 357, 359, 363, 364, 365, 374, 381, 382, 385, 398, 424, 431, 431, 440, 458, 464, 466, 477, 482, 508, 511, 515, 543, 553, 559, 561, 564, 574, 583, 597, 821, 823, 823, 826, 841, 845, 847, 859, 899, 908, 929, 942, 952, 955, 958, 960], "ζ = 1/2": [108, 109, 116, 116, 138, 138, 156, 156, 160, 160, 176, 176, 180, 180, 203, 203, 206, 207, 210, 211, 229, 229, 246, 247, 273, 274, 284, 286, 295, 296, 312, 312, 318, 318, 323, 324, 344, 344, 353, 353, 364, 364, 369, 369, 386, 387, 388, 388, 429, 429, 442, 442, 452, 452, 475, 475, 496, 496, 512, 512, 554, 555, 555, 556, 576, 576, 581, 582, 822, 822, 825, 825, 840, 841, 845, 845, 922, 923, 928, 929, 954, 955, 957, 957]}, "(0, 0, ζ)": {"ζ = 0": [0, 0, 0, 98, 121, 137, 145, 159, 160, 173, 181, 184, 186, 195, 198, 199, 203, 210, 219, 219, 223, 229, 255, 255, 271, 276, 280, 293, 299, 300, 303, 310, 310, 313, 314, 340, 344, 346, 348, 361, 362, 366, 368, 376, 381, 393, 404, 411, 419, 420, 425, 442, 463, 465, 470, 472, 473, 483, 505, 514, 518, 552, 560, 563, 574, 586, 603, 611, 820, 824, 824, 827, 843, 849, 856, 866, 874, 882, 893, 923, 953, 959, 963, 1037], "ζ = 1/4": [71, 72, 113, 129, 139, 141, 144, 152, 159, 170, 177, 182, 183, 188, 189, 201, 206, 207, 215, 215, 226, 239, 247, 254, 264, 271, 278, 278, 287, 287, 297, 299, 311, 312, 333, 334, 334, 343, 355, 360, 362, 365, 368, 374, 375, 379, 381, 397, 438, 441, 441, 451, 463, 469, 470, 479, 489, 493, 499, 501, 521, 530, 553, 554, 579, 584, 600, 608, 824, 826, 828, 832, 848, 852, 855, 868, 876, 880, 889, 897, 962, 966, 989, 1037], "ζ = 1/2": [130, 130, 134, 134, 136, 136, 154, 154, 158, 158, 167, 167, 175, 175, 200, 200, 211, 212, 217, 218, 236, 236, 241, 241, 265, 265, 271, 272, 288, 289, 292, 292, 304, 304, 331, 331, 338, 338, 356, 356, 362, 363, 366, 367, 372, 373, 385, 386, 446, 446, 453, 453, 463, 463, 471, 471, 509, 509, 512, 512, 516, 517, 538, 538, 575, 575, 601, 602, 828, 828, 834, 835, 853, 854, 867, 868, 873, 873, 882, 882, 969, 969, 1019, 1019]}}, "density_of_states": {"bin_width_cm-1": 100, "percent_of_modes": [1, 17, 18, 20, 12, 12, 0, 0, 12, 6, 1]}, "mean_frequency_cm-1": 436, "mean_frequency_by_element_cm-1": {"Ni": 223, "Si": 579, "O": 507}, "debye_temperature_of_the_mean_frequency_K": 836, "widest_gap_cm-1": 209, "branch_groups": [{"branches": 48, "range_cm-1": [0, 411], "kinetic_energy_percent": {"Ni": 49, "O": 41, "Si": 10}}, {"branches": 20, "range_cm-1": [419, 611], "kinetic_energy_percent": {"O": 86, "Si": 11}}, {"branches": 12, "range_cm-1": [820, 946], "kinetic_energy_percent": {"O": 73, "Si": 27}}, {"branches": 4, "range_cm-1": [952, 1038], "kinetic_energy_percent": {"O": 55, "Si": 44}}], "zero_point_energy_meV_per_atom": 81.1, "vibrational_free_energy_meV_per_atom": {"50 K": 81, "100 K": 80, "200 K": 74, "298 K": 61, "600 K": -11, "1000 K": -160}, "vibrational_entropy_J_per_K_mol_atoms": {"50 K": 0.5, "100 K": 2.8, "200 K": 9.4, "298 K": 15.5, "600 K": 29.6, "1000 K": 41.5}, "isochoric_heat_capacity_J_per_K_mol_atoms": {"50 K": 1.5, "100 K": 5.9, "200 K": 13.2, "298 K": 17.4, "600 K": 22.3, "1000 K": 23.9}, "isochoric_specific_heat_at_298_K_J_per_g_K": 0.581, "mean_on_site_force_constant_N_per_m": {"Ni": 200, "Si": 706, "O": 292}, "rms_displacement_along_one_axis_at_298_K_Å": {"Ni": 0.065, "Si": 0.059, "O": 0.071}, "rms_displacement_along_one_axis_at_0_K_Å": {"Ni": 0.039, "Si": 0.04, "O": 0.052}, "rms_displacement_by_axis_at_298_K_Å": {"Ni": {"a": 0.066, "b": 0.065, "c": 0.064}, "Si": {"a": 0.062, "b": 0.061, "c": 0.053}, "O": {"a": 0.073, "b": 0.072, "c": 0.067}}}, "measured": ["Measured: Debye temperature 622.2 K (olivine, 298 K, from elastic constants, from Hill average of measured single-crystal elastic constants, Brillouin scattering).", "Measured: Debye temperature 615 K (single crystal, from elastic constants, mean sound speed from measured single-crystal elastic constants).", "Measured: heat capacity 127.01 J/(mol K) (298 K).", "Measured: heat capacity 123.1 J/(mol K) (298.15 K, evaluated compilation).", "Measured on Ni2SiO4 (spinel, Fd-3m): highest zone-centre phonon 849 cm⁻¹ (Raman).", "Measured on Ni2SiO4 (Fd-3m): highest zone-centre phonon 848 cm⁻¹ (Raman).", "Measured: standard entropy 128 J/(mol K) (olivine, 298 K, adiabatic calorimetry).", "Measured: standard entropy 128.1 J/(mol K), or 18.3 J/(K·mol of atoms) (olivine, 298 K).", "Measured: standard entropy 128.1 J/(mol K) (olivine, 298 K)."], "structure": {"cell": {"a": 10.14, "b": 5.92, "c": 4.735}, "sites": [["Ni", "4a", 0, 0, 0], ["Ni", "4c", 0.2268, 0.25, 0.4928], ["Si", "4c", 0.4058, 0.25, 0.9267], ["O", "4c", 0.055, 0.25, 0.7171], ["O", "4c", 0.4065, 0.25, 0.2682], ["O", "8d", 0.163, 0.5301, 0.2744]], "relaxed_in": "r²SCAN+U (U = 2.4 eV on Ni)", "starting_structure": "a measured one from the Crystallography Open Database"}, "ground_state": {"method": "r²SCAN+U", "program": "dft", "energy_above_hull_meV_per_atom": 0, "magnetic_order": "antiferromagnetic"}, "notes_on_the_results": {"notes": ["The zone's boundary is listed only where a wave doubles the cell. The softest mode there has 57% of its kinetic energy on Ni, 30% on O and 13% on Si, and moves the atoms mostly along b.", "The forces are those of its calculated antiferromagnetic order at 0 K."]}, "run_times": {"this_property": ["r²SCAN+U single point, 302 runs (spin-polarised): from 17 s (56 atoms, 16 k-points) to 2.5 min (112 atoms, 2×2×2 k-mesh) on 16 vCPUs, summing to 5.0 h.", "PBEsol+U single point (56 atoms, 16 k-points, spin-polarised): 32 s on 4 vCPUs (AMD EPYC).", "PBEsol+U single point (56 atoms, 72 k-points, spin-polarised): 33 s on 16 vCPUs (AMD EPYC).", "PBEsol+U relaxation (56 atoms, 16 k-points, spin-polarised, 5 steps): 23 s on 16 vCPUs (AMD EPYC).", "PBEsol+U single point with band energies, 2 runs (56 atoms, 72 k-points, spin-polarised): 88 s (bands at 31 k-points) and 1.9 min (bands at 55 k-points) on 16 vCPUs (AMD EPYC).", "PBEsol+U DFPT permittivity and Born charges with their ground state (56 atoms, 16 k-points, 96-point k-mesh for the field's response in a reduced basis, spin-polarised): 11 min on 32 vCPUs (AMD EPYC).", "phonopy, phonon spectrum and thermal properties from given force constants (28 atoms): 7 s on 4 vCPUs (AMD EPYC).", "phonopy, phonon density of states from given force constants (28 atoms): 4 s on 4 vCPUs (AMD EPYC).", "phonopy, phonon dispersion from given force constants (28 atoms): 2 s on 4 vCPUs (AMD EPYC).", "Together these used 88 vCPU-hours."]}}